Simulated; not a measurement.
{"formula": "AgPt2Se3", "space_group": "P-3m1", "property": "band gap under pressure", "method": {"name": "r²SCAN, from cells of slightly less and more volume with the shape and atoms relaxed, at 0 K", "program": "dft", "known_error": "In our tests of r²SCAN on nine mostly stiff crystals without moments, the gap's dE/d ln V was on average 1.0 eV from the measured one and its dE/dP 7 meV per GPa, though a soft crystal's error per GPa can be many times that."}, "notes": ["The slopes leave out spin–orbit coupling, which can change them.", "The remaining notes are on the crystal's structure and ground state.", "r²SCAN puts Cu's and Ag's filled d levels too high, so such a compound's gap is typically 0.6 to 1.1 eV too narrow, and can close."], "structure": {"cell": {"a": 7.42, "c": 5.248}, "sites": [["Ag", "2d", "1/3", "2/3", 0.3497], ["Pt", "1a", 0, 0, 0], ["Pt", "3e", 0.5, 0, 0], ["Se", "6i", 0.1729, 0.8271, 0.7605]], "relaxed_in": "r²SCAN", "starting_structure": "a calculated one, made by putting other elements into a structure from the Materials Project or the Crystallography Open Database and relaxing it with the learned potential PET-OMat"}, "values": {"gap_slope_with_pressure_meV_per_GPa": -39.6, "gap_slope_with_log_volume_eV": 2.35, "least_direct_gap_slope_with_log_volume_eV": 3.01, "hydrostatic_bulk_modulus_GPa": 59.4}, "ground_state": {"method": "r²SCAN", "program": "dft", "energy_above_hull_meV_per_atom": 0, "band_gap_eV": 0.29, "band_gap_with_spin_orbit_eV": 0.23, "magnetic_order": "none"}, "notes_on_the_results": {"notes": ["With 1% less and more volume (steps of 0.01 in ln V), and the shape and atoms relaxed, the pressure changes by +0.62 and −0.57 GPa, which is a bulk modulus of 59.4 GPa. Each 1% of volume changes a by 0.17% and c by 0.65%.", "The r²SCAN gap changes by −24 meV when squeezed and by +23 meV when stretched, so dE/d ln V is 2.35 eV and dE/dP is −39.6 meV per GPa.", "The least direct gap changes by −30 meV when squeezed and by +30 meV when stretched, so its dE/d ln V is 3.01 eV and its dE/dP is −50.7 meV per GPa."]}, "run_times": {"this_property": ["r²SCAN relaxation in a fixed cell, 5 runs (12 atoms, 175 k-points): from 6 s (2 steps) to 13 s (4 steps) on 16 vCPUs (AMD EPYC), summing to 50 s.", "r²SCAN single point with band energies, 3 runs (12 atoms, 150 k-points): from 9 s to 10 s (both of those: bands at 72 k-points) on 16 vCPUs (AMD EPYC), summing to 28 s.", "Together these used 21 vCPU-minutes."]}}